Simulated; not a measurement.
{"formula": "KRuH2Br8", "space_group": "C2/m", "property": "refractive index and optical absorption", "method": {"name": "r²SCAN+rVV10 by independent particles, moved to HSE06's gap, without excitons, local fields, phonons or spin–orbit coupling", "program": "dft", "known_error": "We have no test on magnets, and in our tests on 54 other crystals with direct gaps over 1.2 eV, it missed the refractive index measured below the gap by 3% on average."}, "notes": ["The onsets share the error of HSE06's gap. In our one test on a magnet of a 4d or 5d metal HSE06's gap was about 2 eV wider than the measured one, and in 44 magnetic insulators of 3d metals it missed by 0.7 eV on average.", "The remaining notes are on the crystal's structure and ground state.", "Without a U, the gap in r²SCAN+rVV10 of a compound with moments on an open d shell can be several times too narrow.", "r²SCAN+rVV10 can choose the wrong magnetic order, or give one to a crystal that really has none."], "caution": "Some of these results are doubtful; see the notes after them.", "values": {"refractive_index_at_long_wavelengths": 2.6, "electronic_permittivity": 6.78, "refractive_index_at_589_nm": 1.61, "refractive_index_at_589_nm_by_polarisation": {"along b": 0.99, "nearly perpendicular to the bc plane": 1.33, "at 3° from c": 2.35}, "birefringence_at_long_wavelengths": 0.438, "birefringence_at_589_nm": 1.363, "abbe_number": null, "onset_of_direct_absorption_at_1_per_μm_eV": 0.87, "onset_above_band_gap_eV": 0.02, "onset_of_direct_absorption_at_10_per_μm_eV": 1.34, "direct_absorption_at_589_nm_per_μm": 25, "efficiency_of_an_ideal_solar_cell_0.5_μm_thick_by_direct_absorption_percent": 25.1}, "structure": {"cell": {"a": 10.638, "b": 7.192, "c": 8.895, "beta": 100.46}, "sites": [["K", "2a", 0, 0, 0], ["Ru", "2c", 0, 0, 0.5], ["H", "4i", 0.2828, 0, 0.7774], ["Br", "4i", 0.2337, 0, 0.5161], ["Br", "4i", 0.3151, 0, 0.9443], ["Br", "8j", 0.0213, 0.2455, 0.6968]], "relaxed_in": "r²SCAN+rVV10", "starting_structure": "a calculated one from the Alexandria database"}, "ground_state": {"method": "r²SCAN+rVV10", "program": "dft", "energy_above_hull_meV_per_atom": 30, "magnetic_order": "antiferromagnetic"}, "notes_on_the_results": {"notes": ["Every transition is moved up by 0.58 eV, which makes the least direct gap 0.87 eV, as in HSE06. That is also its band gap, to within 0.02 eV.", "The transition across r²SCAN+rVV10's least direct gap is weak: its Kane energy 2|p|²/m is 0.07 eV, as a mean over polarisations. The first transition at that point whose mean Kane energy is 1 eV or more lies 2.73 eV higher.", "Some polarisation reaches 1 per μm at 0.87 eV, and at 1.36 eV all of them do, a spread of 0.48 eV. The first polarisation lies along b and the last along b, 0° apart. In between, the strongest absorption falls back to 1.1 per μm, at 1.19 eV.", "Up to 8 eV, the mean ε₂, smoothed by 0.1 eV, has peaks of 8.1 at 1.5 eV, 4.2 at 3.6 eV, 3.2 at 5.4 eV and 1.7 at 7.5 eV.", "Light of 589 nm lies above the direct gap, so the index there is the real part of a complex one, which we haven't tested and which can change fast with the wavelength. The mean index doesn't rise from 656 nm to 486, where it is 2.28 and 1.62, so it has no Abbe number.", "Sunlight (AM1.5G) offers 52.2 mA/cm² above the band gap of 0.86 eV, of which a film 500 nm thick on a mirror, with no reflection at its front, absorbs 47.9. With only the radiative loss of a perfect absorber with that gap, a film's efficiency would be 25.1%. That is as uncertain as the absorption near the edge.", "The shift exceeds the gap that it corrects, so the strength of the absorption near the edge is uncertain. Where that absorption is strong, the index is uncertain too, even at long wavelengths. In a magnet one shift for all transitions is crude, and those within an ion's own shell, which colour many such crystals, are missing.", "The remaining notes are on the crystal's structure and ground state.", "The crystal's relaxation began in space group P-1 with 12 atoms in the primitive cell, and ended within 0.03 Å of the higher symmetry of space group C2/m.", "The crystal's strongest bonds, judged by their lengths, formed chains before its relaxation, and now form a three-dimensional network.", "A non-collinear magnetic order, of which none was calculated, is likely to be lower.", "The ground state leaves out spin–orbit coupling, which is strong on Ru, and can change or remove the moments, and with them the order and any gap."]}, "run_times": {"this_property": ["HSE06 single point with band energies, 3 runs (24 atoms, 12 k-points, spin-polarised): from 59 s to 1.7 min (both of those: bands at 8 k-points) on 32 vCPUs (Intel Xeon), summing to 4.1 min.", "PBEsol+U single point, 6 runs (24 atoms, 8 k-points, spin-polarised): 30 to 42 s each on 4 vCPUs (Intel Xeon), summing to 3.5 min.", "PBEsol+U search for the lowest filling of the orbitals (24 atoms, 8 k-points, spin-polarised, light settings): 5.5 min on 4 vCPUs (Intel Xeon).", "r²SCAN+rVV10 single point with independent-particle optics (24 atoms, 72 k-points, 36-point k-mesh for the optics, 212 bands, k·p interpolation between the k-points, spin-polarised): 3.3 min on 16 vCPUs (Intel Xeon).", "r²SCAN+rVV10 single point with independent-particle optics (24 atoms, 72 k-points, 1 k-point for the optics, 41 empty bands, spin-polarised): 1.7 min on 16 vCPUs (Intel Xeon).", "Together these used 4.1 vCPU-hours."]}}